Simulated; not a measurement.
{"series": "Capture at the levels of Co_i in α-Al₂O₃", "what_changes": "the charge", "about": "These values are gathered from the members' own records, and the series may have further members that aren't given here. A pair of members is compared in the methods that have both. The methods disagree on it if two put it in opposite orders, each by more than any stated margin, and it's otherwise too close to tell if one is within that margin. Signs are counted likewise. A percentage is null where the mean size is within the margin. Agreement between methods doesn't show that they're right.", "quantities": [{"quantity": "the level above the valence band, in eV", "methods_and_checks": ["DFT, in supercells of 120 to 224 sites, with the screened hybrid HSE06, r²SCAN with 1/ε∞ of exact exchange (DD-r²SCAN), the middle-range hybrid HISS and plain r²SCAN. Each has its own band edges and its own curves, along the line between the two charges' minima. A small v is a vacancy. HSE06's levels passed their lab check, missing 55 measured ones, mostly in Si, Ge and GaN, by 0.13 eV on average (10% of the gap), while HISS's and r²SCAN's failed it. HSE06's differences within a host missed by 0.14 eV, nearly their own mean size, its only three in oxides were about 0.4 eV too shallow, and no gate oxide or silicon nitride was checked."], "members": [{"member": "(+2/+1)", "HSE06": 3.58, "DD-r²SCAN": 4.9, "HISS": 4.23, "r²SCAN": 2.6}, {"member": "(+1/0)", "note": "0 is never the stable charge. Its own record has further notes.", "HSE06": 7.52, "DD-r²SCAN": 9.13, "HISS": 8.41, "r²SCAN": 6.52}, {"member": "(0/-1)", "note": "0 is never the stable charge. Its own record has further notes.", "HSE06": 7.2, "DD-r²SCAN": 8.88, "HISS": 8.19, "r²SCAN": 6.11}, {"member": "(-1/-2)", "note": "Its own record has further notes. It's outside the gap in r²SCAN.", "HSE06": 7.8, "DD-r²SCAN": 8.66, "HISS": 8.51, "r²SCAN": 7.23}], "agreement": {"margin": 0.03, "all methods": {"on_each_member's_sign": {"agree": 4, "disagree": 0}, "on_each_pair's_order": {"agree": 4}}, "DD-r²SCAN against HSE06": {"on_each_member's_sign": {"agree": 4, "disagree": 0}, "on_each_pair's_order": {"agree": 4}, "mean_difference": 1.37, "mean_absolute_difference_as_percent_of_the_mean_size": 21.0, "mean_absolute_difference_in_changes_between_members_as_percent_of_their_mean_size": 21.2}, "HISS against HSE06": {"on_each_member's_sign": {"agree": 4, "disagree": 0}, "on_each_pair's_order": {"agree": 6, "disagree": 0}, "mean_absolute_difference_as_percent_of_the_mean_size": 12.4, "mean_absolute_difference_in_changes_between_members_as_percent_of_their_mean_size": 9.2}, "r²SCAN against HSE06": {"on_each_member's_sign": {"agree": 4, "disagree": 0}, "on_each_pair's_order": {"agree": 6, "disagree": 0}, "mean_difference": -0.91, "mean_absolute_difference_as_percent_of_the_mean_size": 13.9, "mean_absolute_difference_in_changes_between_members_as_percent_of_their_mean_size": 12.2}}}, {"quantity": "the mean of the two charges' relaxation energies, in eV", "methods_and_checks": ["DFT, in supercells of 120 to 224 sites, with the screened hybrid HSE06, r²SCAN with 1/ε∞ of exact exchange (DD-r²SCAN), the middle-range hybrid HISS and plain r²SCAN. Each has its own band edges and its own curves, along the line between the two charges' minima. A small v is a vacancy. These missed their lab check: 20 in HSE06, mostly in GaN, were too large by 0.17 eV on average (53% of their mean), as an offset and not a factor, though changes within a host were good to 28%."], "members": [{"member": "(+2/+1)", "HSE06": 1.25, "DD-r²SCAN": 1.33, "HISS": 1.32, "r²SCAN": 1.2}, {"member": "(+1/0)", "note": "0 is never the stable charge. Its own record has further notes. HSE06's, DD-r²SCAN's and r²SCAN's rest on an extended curve.", "HSE06": 2.41, "DD-r²SCAN": 2.67, "HISS": 2.37}, {"member": "(0/-1)", "note": "0 is never the stable charge. Its own record has further notes.", "HSE06": 2.02, "DD-r²SCAN": 2.33, "HISS": 2.12, "r²SCAN": 1.89}, {"member": "(-1/-2)", "note": "Its own record has further notes. HSE06's, DD-r²SCAN's, HISS's and r²SCAN's rest on an extended curve.", "DD-r²SCAN": 3.32, "HISS": 3.2}]}, {"quantity": "the classical barrier to capturing an electron, in eV, where the level is in the gap and the curves give one under 2.5", "methods_and_checks": ["DFT, in supercells of 120 to 224 sites, with the screened hybrid HSE06, r²SCAN with 1/ε∞ of exact exchange (DD-r²SCAN), the middle-range hybrid HISS and plain r²SCAN. Each has its own band edges and its own curves, along the line between the two charges' minima. A small v is a vacancy. These missed their lab check: half of 16 in HSE06 were 0.12 to 2.3 eV where the measured activation energy is under 0.09, so a high one doesn't show that the real capture is slow."], "members": [{"member": "(+2/+1)"}, {"member": "(+1/0)", "note": "0 is never the stable charge. Its own record has further notes. HSE06's, DD-r²SCAN's and r²SCAN's rest on an extended curve."}, {"member": "(0/-1)", "note": "0 is never the stable charge. Its own record has further notes."}, {"member": "(-1/-2)", "note": "Its own record has further notes. HSE06's and DD-r²SCAN's rest on an extended curve."}]}]}